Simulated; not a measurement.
{"formula": "ZnRhF6", "space_group": "P-31c", "property": "magnetic ordering temperature, exchange couplings and magnons", "method": {"name": "r²SCAN fit to collinear orders' energies, with a classical Monte Carlo", "program": "The DFT code and UppASD 6.0.2", "known_error": "On insulators in our tests, it came within a quarter of the measured ordering temperature for 8 of 17, and was mostly too high."}, "notes": ["These values belong to the calculated collinear order, which may well not be the real one, and another order would have others.", "The couplings are from the energies of collinear orders, with the relaxed crystal held. 11 runs were made, in cells of up to 32 atoms. The k-meshes have 48 to 144 points.", "The model leaves out anisotropy, which can hold a collinear order against a small gain.", "The Curie–Weiss temperature is much rougher than an ordering temperature, and can have the wrong sign where couplings compete.", "A coupling's neighbours are the number of such pairs that an atom of its first site has, on average.", "With the same couplings, quantum spins S would have mean-field and Curie–Weiss temperatures (S + 1)/S times as large as these classical ones.", "The remaining notes are on the crystal's structure and ground state.", "r²SCAN can choose the wrong magnetic order, or give one to a crystal that really has none."], "caution": "Some of these results are doubtful; see the notes after them.", "values": {"neel_temperature_K": null, "mean_field_temperature_K": null, "curie_weiss_temperature_K": -18, "model_keeps_the_order": false, "magnon_bandwidth_meV": null, "mean_spins_with_what_they_induce_μB": {"Rh": 1.0}, "chief_couplings": [{"pair": "Rh–Rh", "distance_Å": 4.62, "neighbours": 2, "spins": "opposed", "J_meV": -2.2}, {"pair": "Rh–Rh", "distance_Å": 4.91, "neighbours": 6, "spins": "parallel", "J_meV": -0.03}, {"pair": "Rh–Rh", "distance_Å": 6.74, "neighbours": 6, "spins": "opposed", "J_meV": 0.0}, {"pair": "Rh–Rh", "distance_Å": 9.24, "neighbours": 2, "spins": "parallel", "J_meV": -0.01}]}, "structure": {"cell": {"a": 4.905, "c": 9.239}, "sites": [["Zn", "2c", "1/3", "2/3", 0.25], ["Rh", "2b", 0, 0, 0], ["F", "12i", 0.0113, 0.3227, 0.1218]], "relaxed_in": "r²SCAN", "starting_structure": "a calculated one from the Alexandria database"}, "ground_state": {"method": "r²SCAN", "program": "dft", "energy_above_hull_meV_per_atom": 6, "magnetic_order": "antiferromagnetic"}, "notes_on_the_results": {"notes": ["They are fitted to E = −Σ J e·e over pairs of unit vectors, so a positive J favours parallel spins. There are 4 couplings, out to 9.2 Å, which take in those of longer bonds. The fit has no separate term for 2 bonds within that reach, the shortest at 6.74 Å, so their couplings are either missing or taken in by others. The fit misses the energies by 0.00 meV per spin, where those energies span 4.5 meV per spin. One of the orders lies 0.11 meV per spin below the calculated order.", "All of one atom's couplings add up to: Rh +4.21 meV. In such a sum each counts as positive where it favours this order. In the model, parallel spins lie 4.4 meV per spin above this order, with the structure held.", "Cooled in UppASD, the model ends in a spiral or canted state, 0.12 meV per spin below this order. That gain is 5.5% of the cooled state's energy. In that state the Rh–Rh pairs at 4.91 Å that are parallel in this order have a mean cosine of −0.50, and the Rh–Rh pairs at 6.74 Å that are opposed in this order have a mean cosine of +0.50.", "In a classical Monte Carlo (UppASD) the cooled state orders at 2.8 K, against 17 K in mean field. Since that state isn't the collinear order that was calculated, neither of its temperatures is given as a value. Its couplings of over a twentieth of the strongest join the spins only into chains. The Monte Carlo's figure then rests on what little holds the order together, and on the shape of the sample that was simulated, so it isn't given as a value. Whether and where the real crystal orders would also depend on quantum fluctuations and on the anisotropy, which is left out.", "The remaining notes are on the crystal's structure and ground state.", "The crystal lies 6 meV per atom above another structure of this formula, one from the Materials Project in space group R-3.", "Without a U, the gap in r²SCAN of a compound with moments on an open d shell can be several times too narrow.", "The ground state leaves out spin–orbit coupling, which is strong on Rh, and can change or remove the moments, and with them the order and any gap."]}, "run_times": {"this_property": ["r²SCAN single point, 10 runs (spin-polarised): from 8 s (16 atoms, 144 k-points) to 32 s (32 atoms, 54 k-points) on 16 vCPUs (AMD EPYC), summing to 2.6 min.", "r²SCAN single point (16 atoms, 144 k-points, spin-polarised): 18 s on 4 vCPUs (AMD EPYC).", "UppASD, classical Heisenberg Monte Carlo temperature scan with the model's ground state (2 spins and 16 couplings per cell, supercells of some thousands of spins): 42 s on 16 vCPUs (AMD EPYC).", "Together these used 55 vCPU-minutes."]}}